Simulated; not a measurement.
{"material": "amorphous SiO₂", "defect": "Ca in place of Si", "method": "These results are calculated by density functional theory, in the hybrid HSE06 unless a key names another functional. The film is modelled by 6 periodic cells, with no surface, which were chosen from 12 for a low energy, a wide gap and few dangling bonds. First the learned potential PET-MAD-S 1.6 quenched them from the melt at about 80 K/ps, with springs to keep hot anions from pairing. r²SCAN then aged each by keeping whichever of over 100 local disturbances lowered it, and r²SCAN+rVV10 relaxed it to zero stress. Plain r²SCAN then relaxed its atoms once more. Each site is a random Si atom of a cell. The film only relaxes about the defect, and isn't melted or annealed with it, so an impurity that was there during growth may be bonded otherwise. Our plane-wave PAW DFT code relaxed each charge at fixed volume and spin, first in r²SCAN (500 eV) from distorted starts and from the neighbouring charges' structures, and then in HSE06 (450 eV) from the best of those, at the k-point (¼, ¼, ¼), with Γ too for the band edges. Spin–orbit coupling and zero-point motion are left out. Charged cells have Kumagai and Oba's correction, and vertical levels that of Gake et al., both in our own code, with the film's dielectric constants from perturbation theory in r²SCAN, at Γ in one to three of its cells.", "known_error": "In our tests, mostly on vacancies, H and main-group guests in oxides and nitrides, a site's thermodynamic level in HSE06 moved by 0.05 eV in VASP at the same structures (root mean square), by 0.2 in a cell four times as large, and by 0.2 with 60% more starts, which moved a mean of six sites by 0.1. Most hardly moved, and a few by 1 eV or more. Those starts moved HSE06's vertical levels by 0.4 eV, and formation energies in both HSE06 and r²SCAN by 0.2, apart from two sites in Si₃N₄. Where we compared them, HSE06's gaps of such cells lay from about 1.5 eV under measured ones (SiO₂ and AlN) to about 1 over (Nb₂O₅), so whether a level near an edge is in a real film's gap isn't settled.", "check_against_measurements": "In HSE06, eleven vertical levels in amorphous oxides were 0.9 eV from measured absorption, photoemission and detrapping energies (root mean square), which misses our bar of 0.6, though an absorption also has the attraction that these leave out. The error in a change was 1.2 eV, against 2.1 for predicting none. HSE06's thermodynamic levels in two silicate glasses failed against redox potentials in melts: under 80% of pairs were in order, and changes were worse than predicting none. A melt compensates each charge and these cells don't, and the errors follow the defect's charge, by about 1 eV for each unit.", "warnings": ["Some of these results are doubtful; see the notes after them."], "definitions": "A level is the Fermi level at which two relaxed charges are equal in energy, whatever barrier lies between them. A vertical level keeps the atoms of its first charge, and has no attraction between electron and hole. Each method's edges are its own highest filled and lowest empty levels of the same cell with nothing added. They can be tail states, and they and the film's own traps can lie on the miscoordinated atoms that a fast quench leaves. U is the level at which a charge gains an electron less that at which it loses one. It is given only at sites where every carrier is on or beside the defect, and the spin on the Ca changes in both steps with no bond between anions made or broken, so its mean needn't be the difference of the mean levels. A carrier counts as spread if under about half of it lies in a sphere of 15 atoms' volume. So small a cell can't hold a shallow, hydrogen-like state. A state with no unpaired electron is spin-restricted. Each method has its own state of each charge, which is the lowest that it found, except that one with a spread carrier has to be 0.7 eV lower to count, and one with a carrier trapped elsewhere 0.5 eV. Charges that weren't tried can be lower, as the film itself can trap further carriers. A bond is any contact within 0.45 Å of the covalent radii's sum that no third atom bridges at over 80°. Formation energies have the Fermi level at the method's own valence edge, and exchange atoms with fcc Ca and Si. They leave out what the glass itself gained, where undoing the defect shows a gain. If the Ca held all the change, its formal valence would be the charge plus 4. An atom's spin or share is that in its Voronoi cell.", "charges_tried": ["0", "−1", "−2"], "site": "4 of 6", "place_angstrom": [7.89, 2.45, 3.93], "bonds_of_the_Si_that_was_there_in_r2scan": "O at 1.60, O at 1.61, O at 1.62, O at 1.63 Å", "the_host_cells_atoms_by_number_of_bonds_in_r2scan": {"O": {"2": 72}, "Si": {"4": 36}}, "structure_before_relaxing_made_from_the_r2scan_host": {"lattice_angstrom": [[11.41, 0.223, 0.147], [0.223, 12.046, -0.093], [0.147, -0.094, 12.041]], "positions_angstrom": {"O1": [6.45, 6.72, 9.76], "O2": [2.23, 5.91, 9.3], "O3": [4.02, 2.93, 5.45], "O4": [10.4, 8.56, 7.47], "O5": [5.74, 7.65, 3.22], "O6": [7.11, 5.96, 4.76], "O7": [0.32, 7.21, 5.34], "O8": [8.82, 6.35, 10.98], "O9": [1.37, 2.46, 5.57], "O10": [2.19, 7.84, 0.59], "O11": [10.82, 7.59, 9.81], "O12": [8.54, 3.82, 3.38], "O13": [9.56, 9.75, 0.67], "O14": [0.62, 6.13, 2.06], "O15": [2.11, 3.49, 10.1], "O16": [2.99, 0.72, 0.73], "O17": [9.32, 1.79, 11.4], "O18": [7.53, 3.39, 10.34], "O19": [2.1, 5.39, -0.1], "O20": [8.38, 8.29, 9.2], "O21": [4.98, 0.57, 4.84], "O22": [0.73, 9.84, 1.33], "O23": [10.17, 10.09, 9.67], "O24": [11.16, 5.97, 7.54], "O25": [3.62, 11.52, 2.97], "O26": [10.0, 3.88, 6.52], "O27": [7.49, 8.54, 4.92], "O28": [10.43, 8.42, 2.69], "O29": [8.2, 3.86, 0.78], "O30": [3.13, 5.92, 2.19], "O31": [2.86, -0.24, 10.22], "O32": [2.95, 11.1, 7.57], "O33": [11.42, 5.29, 10.76], "O34": [10.65, 7.32, 0.34], "O35": [8.27, 2.16, 5.46], "O36": [7.47, 8.48, 11.68], "O37": [3.11, 10.21, 0.08], "O38": [9.35, 5.94, 2.15], "O39": [6.85, 1.59, 12.06], "O40": [8.44, 2.44, 8.03], "O41": [0.8, 11.22, 8.96], "O42": [5.89, 10.27, 3.75], "O43": [2.76, 7.3, 4.4], "O44": [5.35, 11.64, 11.32], "O45": [9.19, 6.81, 5.99], "O46": [11.1, 11.71, 11.49], "O47": [2.26, 4.69, 4.49], "O48": [6.73, 4.58, 8.16], "O49": [2.59, 4.38, 7.09], "O50": [1.54, 11.88, 5.49], "O51": [7.61, 9.15, 2.22], "O52": [5.39, 0.44, 1.81], "O53": [3.8, 2.08, 2.99], "O54": [6.28, 2.6, 3.87], "O55": [11.81, 1.99, 10.95], "O56": [10.29, 11.2, 2.79], "O57": [11.46, 3.49, 8.66], "O58": [3.84, 10.42, 5.31], "O59": [6.74, 5.4, 2.25], "O60": [1.11, 9.35, 10.81], "O61": [11.14, 1.33, 4.03], "O62": [2.44, 7.03, 6.97], "O63": [10.72, 1.42, 1.46], "O64": [1.68, 9.3, 5.96], "O65": [4.7, 5.42, 4.09], "O66": [1.8, 1.4, 8.53], "O67": [9.22, 4.8, 8.84], "O68": [4.54, 5.96, 8.07], "O69": [8.6, 1.27, 3.06], "O70": [7.46, 11.13, 0.4], "O71": [6.77, 7.05, 7.12], "O72": [10.57, 1.37, 6.57], "Si73": [8.23, 4.77, 2.11], "Si74": [3.82, 0.72, 2.11], "Si75": [6.12, 0.23, 0.39], "Si76": [1.97, 6.35, 1.17], "Si77": [8.0, 2.65, 11.69], "Si78": [2.95, 5.78, 7.85], "Si79": [3.76, 11.54, 11.54], "Si80": [0.41, 1.15, 5.37], "Si81": [2.25, 11.88, 8.77], "Si82": [7.95, 3.77, 8.85], "Si83": [1.83, 7.72, 5.65], "Si84": [2.46, 10.69, 6.08], "Si85": [10.61, 7.2, 6.61], "Si86": [1.05, 2.46, 9.49], "Si87": [10.56, 6.99, 1.92], "Si88": [4.66, 11.19, 4.19], "Si89": [10.52, 4.55, 7.9], "Si90": [2.54, 3.59, 5.66], "Si91": [7.95, 9.63, 0.71], "Si92": [9.93, 8.66, 9.0], "Si93": [10.43, 6.55, 10.97], "Si94": [10.15, 0.79, 2.86], "Si95": [11.5, 10.68, 10.33], "Si96": [10.6, 9.87, 1.92], "Si97": [6.05, 6.09, 3.54], "Si98": [10.74, 1.23, 11.89], "Si99": [1.75, 9.32, 0.18], "Si100": [3.17, 5.84, 3.8], "Si101": [6.7, 8.92, 3.54], "Si102": [7.73, 7.46, 10.43], "Si103": [1.66, 4.98, 10.49], "Si104": [4.8, 2.09, 4.31], "Si105": [9.32, 2.41, 6.65], "Si106": [7.63, 7.13, 5.74], "Si107": [6.13, 6.09, 8.27], "Ca108": [7.89, 2.45, 3.93]}}, "gap_in_hse06_ev": 7.47, "gap_in_r2scan_ev": 6.37, "levels": [{"charges": "0/−1", "above_valence_edge_in_hse06_ev": 3.2, "below_conduction_edge_in_hse06_ev": 4.27, "above_valence_edge_in_r2scan_ev": 2.1, "notes_on_hse06": ["Here the spin changes on the atoms beside the Ca, and hardly on the Ca itself."]}, {"charges": "−1/−2", "above_valence_edge_in_hse06_ev": 3.83, "below_conduction_edge_in_hse06_ev": 3.65, "above_valence_edge_in_r2scan_ev": 3.07, "notes_on_hse06": ["Here the spin changes on the atoms beside the Ca, and hardly on the Ca itself."]}], "vertical_levels": [{"from_charge": "−1", "to_charge": "0", "above_valence_edge_in_hse06_ev": 1.29, "below_conduction_edge_in_hse06_ev": 6.18}, {"from_charge": "−1", "to_charge": "−2", "above_valence_edge_in_hse06_ev": 5.73, "below_conduction_edge_in_hse06_ev": 1.74}, {"from_charge": "−2", "to_charge": "−1", "above_valence_edge_in_hse06_ev": 2.51, "below_conduction_edge_in_hse06_ev": 4.96}], "states_in_hse06": [{"charge": "0", "unpaired_electrons": 0, "carriers": "on or beside the defect", "lowest_of_the_charges_tried_at_fermi_levels": "below 3.20 eV", "formation_energy_in_r2scan_ev": 5.61, "bonds_of_the_added_Ca": "O at 2.06, O at 2.13, O at 2.37, O at 2.43, O at 2.75 Å", "new_bonds_between_anions": ["O12–O69 at 1.45 Å"], "other_minima": [{"uncorrected_energy_over_this_in_hse06_ev": 0.87, "unpaired_electrons": 2}], "unpaired_electrons_tried_in_either_method": [0, 2], "starts": {"HSE06": 3, "r²SCAN": 23}, "largest_force_ev_per_angstrom": 0.01, "relaxed_positions_of_atoms_that_moved_over_0.15_angstrom": {"O3": [3.8, 2.76, 5.58], "O5": [5.92, 7.38, 3.12], "O6": [7.08, 5.84, 4.94], "O9": [1.22, 2.59, 5.66], "O12": [9.27, 3.33, 3.04], "O17": [9.47, 1.78, 11.49], "O18": [7.59, 3.25, 10.31], "O21": [4.98, 0.5, 4.65], "O24": [11.1, 5.83, 7.39], "O25": [3.64, 11.39, 2.83], "O26": [9.86, 3.67, 6.43], "O29": [8.3, 3.89, 0.67], "O35": [8.36, 1.48, 5.48], "O38": [9.45, 5.85, 2.32], "O39": [7.0, 1.53, 12.11], "O42": [5.86, 10.13, 3.65], "O50": [1.68, 11.96, 5.48], "O52": [5.36, 0.61, 1.84], "O53": [3.49, 1.98, 3.07], "O54": [5.94, 2.77, 3.92], "O55": [11.92, 1.96, 10.78], "O56": [10.23, 11.47, 2.61], "O59": [6.99, 5.01, 2.52], "O61": [11.33, 1.36, 4.02], "O63": [11.21, 1.45, 1.33], "O66": [1.95, 1.43, 8.45], "O69": [9.04, 1.95, 2.65], "O70": [7.35, 11.1, 0.63], "O72": [10.66, 1.26, 6.64], "Si73": [8.48, 4.54, 2.13], "Si86": [1.13, 2.49, 9.35], "Si88": [4.64, 11.09, 4.07], "Si89": [10.45, 4.4, 7.75], "Si94": [10.49, 1.01, 2.72], "Si97": [6.16, 5.84, 3.63], "Si98": [10.94, 1.23, 11.8], "Si101": [6.69, 8.75, 3.51], "Si104": [4.59, 2.13, 4.32], "Si105": [9.24, 2.13, 6.58], "Ca108": [7.2, 1.05, 3.84]}}, {"charge": "−1", "unpaired_electrons": 1, "carriers": "on or beside the defect", "lowest_of_the_charges_tried_at_fermi_levels": "above 3.20 eV and below 3.83 eV", "formation_energy_in_r2scan_ev": 7.71, "correction_included_in_hse06_ev": 0.37, "bonds_of_the_added_Ca": "O at 2.09, O at 2.16, O at 2.18, O at 2.40, O at 2.63 Å", "atoms_with_most_spin": [{"atom": "O12", "spin": 0.71, "from_the_added_atom_angstrom": 2.4, "bonds": "Si at 1.64, Ca at 2.40 Å"}, {"atom": "O69", "spin": 0.25, "from_the_added_atom_angstrom": 2.2, "bonds": "Si at 1.59, Ca at 2.18 Å"}], "other_minima": [{"uncorrected_energy_over_this_in_hse06_ev": 0.62, "unpaired_electrons": 1}], "unpaired_electrons_tried_in_either_method": [1], "starts": {"HSE06": 3, "r²SCAN": 10}, "largest_force_ev_per_angstrom": 0.014, "relaxed_positions_of_atoms_that_moved_over_0.15_angstrom": {"O3": [3.62, 2.77, 5.49], "O4": [10.16, 8.38, 7.47], "O5": [5.73, 7.63, 3.39], "O6": [6.96, 5.87, 4.96], "O9": [1.06, 2.68, 5.68], "O12": [8.66, 3.66, 3.4], "O15": [2.15, 3.58, 9.97], "O16": [3.0, 0.65, 0.59], "O17": [9.71, 2.12, 11.59], "O18": [7.61, 3.32, 10.5], "O20": [8.32, 8.42, 9.42], "O21": [5.0, 0.69, 4.57], "O23": [10.26, 10.13, 9.45], "O24": [11.09, 5.79, 7.46], "O25": [3.87, 11.38, 2.7], "O26": [9.77, 3.65, 6.56], "O27": [7.46, 8.46, 5.12], "O29": [8.09, 3.87, 0.88], "O31": [3.08, -0.28, 10.08], "O32": [3.06, 11.11, 7.47], "O35": [8.12, 1.52, 5.77], "O36": [7.45, 8.39, 11.89], "O37": [3.14, 10.14, -0.07], "O39": [7.29, 1.3, 12.0], "O40": [8.43, 2.3, 8.24], "O41": [0.94, 11.3, 8.9], "O42": [6.04, 10.3, 3.85], "O45": [9.2, 6.65, 5.86], "O46": [11.01, 11.76, 11.31], "O47": [2.13, 4.77, 4.48], "O48": [6.69, 4.5, 8.39], "O49": [2.53, 4.54, 7.07], "O50": [1.63, 12.05, 5.49], "O51": [7.73, 8.96, 2.44], "O52": [5.38, 0.87, 1.7], "O53": [3.35, 1.95, 2.97], "O54": [5.65, 3.1, 3.78], "O55": [12.1, 1.88, 10.86], "O56": [10.48, 11.24, 2.8], "O58": [3.84, 10.53, 5.15], "O59": [6.79, 5.43, 2.44], "O62": [2.51, 7.19, 6.99], "O63": [11.32, 1.25, 1.38], "O65": [4.56, 5.53, 4.19], "O66": [2.0, 1.44, 8.45], "O69": [8.98, 1.45, 2.48], "O70": [7.22, 10.97, 0.83], "O71": [6.94, 6.95, 7.32], "Si77": [8.21, 2.61, 11.81], "Si81": [2.4, 11.92, 8.68], "Si82": [7.96, 3.66, 8.98], "Si84": [2.5, 10.8, 5.99], "Si86": [1.16, 2.45, 9.39], "Si88": [4.75, 11.24, 4.05], "Si89": [10.43, 4.36, 7.85], "Si90": [2.32, 3.69, 5.69], "Si91": [7.92, 9.53, 0.94], "Si94": [10.43, 0.85, 2.72], "Si95": [11.54, 10.74, 10.19], "Si97": [5.99, 6.04, 3.69], "Si98": [11.02, 1.24, 11.87], "Si101": [6.73, 8.85, 3.71], "Si104": [4.44, 2.24, 4.21], "Si105": [9.16, 2.11, 6.75], "Si106": [7.63, 7.01, 5.86], "Si107": [6.15, 6.03, 8.42], "Ca108": [7.32, 1.73, 3.85]}}, {"charge": "−2", "unpaired_electrons": 0, "lowest_of_the_charges_tried_at_fermi_levels": "above 3.83 eV", "formation_energy_in_r2scan_ev": 10.78, "correction_included_in_hse06_ev": 1.55, "bonds_of_the_added_Ca": "O at 2.13, O at 2.17, O at 2.18, O at 2.18 Å", "unpaired_electrons_tried_in_either_method": [0], "starts": {"HSE06": 2, "r²SCAN": 8}, "largest_force_ev_per_angstrom": 0.016, "relaxed_positions_of_atoms_that_moved_over_0.15_angstrom": {"O1": [6.45, 6.72, 9.95], "O3": [3.61, 2.79, 5.46], "O4": [10.07, 8.36, 7.45], "O5": [5.67, 7.69, 3.48], "O6": [6.84, 5.9, 5.04], "O7": [0.3, 7.24, 5.5], "O9": [1.04, 2.67, 5.69], "O10": [2.16, 7.78, 0.39], "O12": [8.73, 4.07, 3.58], "O13": [9.52, 9.86, 0.88], "O14": [0.6, 6.04, 1.86], "O16": [2.98, 0.6, 0.58], "O17": [9.72, 2.17, 11.71], "O18": [7.63, 3.36, 10.61], "O19": [2.24, 5.33, -0.16], "O20": [8.32, 8.45, 9.48], "O21": [4.91, 0.67, 4.65], "O22": [0.78, 9.81, 1.16], "O23": [10.26, 10.14, 9.41], "O24": [11.06, 5.79, 7.49], "O25": [3.9, 11.35, 2.68], "O26": [9.75, 3.64, 6.64], "O27": [7.46, 8.46, 5.18], "O28": [10.61, 8.39, 2.68], "O29": [7.97, 3.82, 1.05], "O31": [3.1, -0.3, 10.06], "O32": [3.05, 11.14, 7.44], "O34": [10.68, 7.47, 0.27], "O35": [8.07, 1.55, 5.86], "O36": [7.5, 8.37, 11.96], "O37": [3.16, 10.11, -0.12], "O38": [9.3, 6.06, 1.95], "O39": [7.31, 1.26, 11.98], "O40": [8.44, 2.29, 8.35], "O41": [0.94, 11.31, 8.9], "O42": [6.04, 10.32, 3.94], "O43": [2.6, 7.39, 4.38], "O45": [9.18, 6.6, 5.85], "O46": [10.97, 11.77, 11.29], "O47": [2.09, 4.78, 4.47], "O48": [6.7, 4.49, 8.48], "O49": [2.55, 4.54, 7.05], "O50": [1.57, 12.04, 5.48], "O51": [7.72, 8.97, 2.52], "O52": [5.35, 0.89, 1.66], "O53": [3.34, 1.92, 2.97], "O54": [5.65, 3.06, 3.75], "O55": [12.08, 1.87, 10.92], "O56": [10.69, 11.12, 2.97], "O58": [3.76, 10.49, 5.1], "O59": [6.76, 5.58, 2.44], "O60": [1.1, 9.41, 10.67], "O62": [2.54, 7.18, 6.99], "O63": [11.28, 1.16, 1.44], "O65": [4.52, 5.53, 4.18], "O66": [1.99, 1.45, 8.48], "O69": [8.88, 1.07, 2.48], "O70": [7.17, 10.93, 0.86], "O71": [6.99, 6.93, 7.4], "O72": [10.56, 1.25, 6.72], "Si73": [8.24, 4.83, 2.32], "Si77": [8.19, 2.62, 11.93], "Si79": [3.87, 11.46, 11.43], "Si80": [0.29, 1.23, 5.43], "Si81": [2.4, 11.92, 8.67], "Si82": [7.97, 3.66, 9.08], "Si84": [2.45, 10.8, 5.97], "Si85": [10.51, 7.04, 6.62], "Si89": [10.41, 4.36, 7.91], "Si90": [2.3, 3.68, 5.67], "Si91": [7.93, 9.54, 1.02], "Si94": [10.37, 0.72, 2.77], "Si95": [11.52, 10.76, 10.18], "Si97": [5.95, 6.09, 3.71], "Si98": [10.99, 1.23, 11.94], "Si99": [1.77, 9.29, 0.01], "Si100": [3.03, 5.93, 3.81], "Si101": [6.72, 8.87, 3.79], "Si102": [7.73, 7.46, 10.63], "Si104": [4.45, 2.21, 4.2], "Si105": [9.13, 2.11, 6.83], "Si106": [7.62, 7.0, 5.9], "Si107": [6.18, 6.02, 8.48], "Ca108": [7.64, 2.2, 3.87]}}], "notes_on_the_results": {"warnings": ["HSE06 often shares a hole between two O in silica, as at five of our six sites of Al there, where spin resonance finds it on one."]}}